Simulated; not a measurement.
{"formula": "PbB4O7", "space_group": "Pmn2_1", "property": "point defect", "of": {"defect": "B vacancy", "site": ["B", "4b", 0.2485, 0.8233, 0.9653]}, "method": {"name": "HSE06 supercell at one k-point, with the atoms held where r²SCAN left them after a search in PBEsol, and corrected for its size", "program": "VASP 6.6.1, with our DFT code for the band gap and the permittivities, and pydefect 0.10.1 for the correction"}, "notes": ["Only the nearest neighbours are listed, so longer bonds may be left out.", "The remaining notes are on the crystal's structure and ground state.", "The gap in r²SCAN is typically 20 to 30% too narrow, by our tests.", "With spin–orbit coupling a gap in r²SCAN is usually too narrow, so it needn't be nearer the real one than the gap without."], "caution": "Some of these results are doubtful; see the notes after them.", "values": {"host_band_gap_eV": 5.63, "stable_charges": [3, 1, -1, -3], "further_charges_may_be_stable": true, "transition_levels": [{"charges": "+3/+1", "above_valence_band_eV": 0.19, "below_conduction_band_eV": 5.44}, {"charges": "+1/-1", "above_valence_band_eV": 0.95, "below_conduction_band_eV": 4.67}, {"charges": "-1/-3", "above_valence_band_eV": 1.71, "below_conduction_band_eV": 3.92}]}, "structure": {"cell": {"a": 10.858, "b": 4.46, "c": 4.249}, "sites": [["Pb", "2a", 0, 0.1962, 0], ["B", "4b", 0.1221, 0.6741, 0.4926], ["B", "4b", 0.2485, 0.8233, 0.9653], ["O", "2a", 0, 0.7641, 0.3852], ["O", "4b", 0.1367, 0.7304, 0.8245], ["O", "4b", 0.1446, 0.3609, 0.419], ["O", "4b", 0.2194, 0.872, 0.3197]], "relaxed_in": "r²SCAN", "starting_structure": "a measured one from the Crystallography Open Database"}, "ground_state": {"method": "r²SCAN", "program": "our DFT code", "energy_above_hull_meV_per_atom": 0, "magnetic_order": "none"}, "notes_on_the_results": {"notes": ["Charges from +3 to −3 were calculated, in a supercell of 120 atoms whose images lie 9.6 Å apart. There, at one mean-value k-point, away from Γ, VASP relaxed 53 defect structures with PBEsol, and then, with r²SCAN, the best at each charge that the defect held. A relaxation stops, often at its first step in the second functional, once it is predicted to gain under 4 meV more in the first or 8 meV in the second, and that gain is counted. One that runs out of steps may have up to 50 meV left. The size correction (after Kumagai and Oba) uses a static permittivity of 12 to 22 by axis. Of two sites it is on the one that is lowest at a charge of −3, by 0.81 eV in PBEsol. Its other charges were started only there, and on another site its levels may differ.", "VASP then ran HSE06 on seven of the defect's structures and on the perfect cell, with the atoms held. Those are the states that were stable in r²SCAN or might become so, and the hybrid hasn't tested any other charge. The valence-band top is the perfect cell's highest level, moved by r²SCAN's step from its k-point to the true top, and the gap of 5.6 eV is HSE06's by our DFT code. These values leave out spin–orbit coupling, which narrows the ground state's gap by 0.58 eV.", "As the Fermi level rises through the gap, the defect's charge goes from +3 to +1, then −1, then −3. (+3/+1) lies 0.19 eV above the valence-band top and 5.44 eV below the conduction-band bottom. It takes more than one electron at once (negative U), and there the charge +2 lies 0.57 eV higher. (+1/−1) lies 0.95 eV above the valence-band top and 4.67 eV below the conduction-band bottom. It takes more than one electron at once, but there the charge 0 lies 0.09 eV higher, so near that a negative U isn't shown. (−1/−3) lies 1.71 eV above the valence-band top and 3.92 eV below the conduction-band bottom. It takes more than one electron at once (negative U), and there the charge −2 lies 0.27 eV higher.", "Counting from the valence-band top, the study from r²SCAN's energies, in the same gap, has (+3/+1) at 0.17 eV; (+1/−1) at 0.99 eV; (−1/−2) at 1.68 eV; (−2/−3) at 1.70 eV.", "At a charge of −3, its 4 nearest O (at first 1.42 to 1.55 Å away) move about 0.25 Å outwards. At a charge of −1, its 4 nearest O (at first 1.42 to 1.55 Å away) move by up to 0.2 Å outwards and 0.2 Å inwards, and two O have formed a bond of 1.50 Å. At a charge of +1, one O atom nearby moves 1.3 Å, into the empty site, and then has 2 O at 1.40 to 1.53 Å. At a charge of +3, one O atom nearby moves 1.1 Å towards the site, and then has 2 O at 1.33 to 1.49 Å, while one other O atom moves 1.1 Å towards the site, and 4 atoms have between them formed 3 O–O bonds of 1.33 to 1.49 Å.", "At a charge of 0, HSE06 leaves a force of 1.2 eV/Å, net of any in the perfect cell, on an atom of a localised state that misses being stable by 0.09 eV, so that state might gain up to some tenths of an eV by relaxing.", "At a charge of −1 or above, the vacancy's holes can bond the anions around it in many ways. So further starting structures brought those anions together, or moved one towards the empty site. The most promising new structures, if any, were also relaxed in r²SCAN, and count where it finds them clearly lower. A still lower one isn't ruled out. That near the valence-band top, and at so high a charge, (+3/+1) may not lie in the gap at all, given the error of the correction for the cell's size.", "In the study in r²SCAN, the last hole at a charge of +3 is bound hardly more deeply, if at all, than one that traps itself in the perfect crystal, which gains 0.31 eV with its self-interaction avoided. So it may belong or pass to the host, and that charge may not be stable. In such a compound of Pb, HSE06's gap may be too wide as well as too narrow, and the levels' depths err with it."], "on_the_method": {"known_error": "This sort of defect wasn't checked systematically, but donors' levels deeper than 0.1 eV were 0.3 eV from measured ones on average, and anion vacancies' 0.5 eV."}}, "run_times": {"this_property": ["Our DFT code, r²SCAN single point (24 atoms, 60 k-points): 11 s on 4 vCPUs (AMD EPYC).", "Our DFT code, HSE06 single point with band energies (24 atoms, 36 k-points, bands at 3 k-points): 42 s on 16 vCPUs (AMD EPYC).", "Our DFT code, r²SCAN single point with band energies (24 atoms, 147 k-points, bands at 4 k-points): 23 s on 4 vCPUs (Intel Xeon).", "Our DFT code, r²SCAN DFPT Γ-point phonons, permittivity and Born charges with their ground state (24 atoms, 60 k-points, further k-points of its own for the field's response): 50 s on 16 vCPUs (AMD EPYC).", "pydefect, finite-size charge corrections, 63 runs: 1 to 4 s each on 4 vCPUs (AMD EPYC), summing to 2.8 min.", "Its runs, timed or not, include those on the perfect crystal, and the semilocal search for the defect's structures."]}}